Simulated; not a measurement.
{"formula": "Co3Pd5", "space_group": "Cmmm", "property": "magnetocrystalline anisotropy and orbital moments", "method": {"name": "r²SCAN with spin–orbit coupling, in the projected form, by second variation, summed by tetrahedra", "program": "dft", "known_error": "On 20 ferromagnetic metals in our tests, given their measured structures and orders, it had the measured easy direction for 16 and the anisotropy constant within a factor of two for 10, but another order can reverse its sign. r²SCAN has no unique form for spins that can tilt. On 60 random magnets with small cells, in the DFT code but with smearing, older PAW data and coarser k-meshes, the spin–orbit part in its multicollinear form, which we trust less, differed from the projected form's by a median of 21%, and had the other sign for 6. In the projected form, second variation came within 10% of self-consistent runs for 56 of the 58 of those that had both."}, "notes": ["The anisotropy field is 2K/M, the magnetic hardness is √(K/μ₀M²), and the bound on the energy product is for a coercivity as large as that field.", "The anisotropy is for 0 K, and includes the dipolar energy. We haven't tested the orbital moments against measurements.", "An element's sites are numbered as they come in the structure.", "The remaining notes are on the crystal's structure and ground state.", "r²SCAN puts the magnetic metals Cr, Fe and Co too low in energy beside many of their compounds, so one that has been made can seem unstable, most of all where that element is among its competing phases.", "r²SCAN can give a metal moments that are too large, or that the real one lacks, and can choose the wrong order."], "caution": "The crystal's structure or ground state is in some doubt; see the notes after the results.", "values": {"anisotropy_constant_MJ_per_m3": 0.92, "anisotropy_energy_meV_per_magnetic_atom": 0.21, "easy_axis": "a", "hard_axis": "c", "direction_is_clear_of_the_k_point_error": true, "anisotropy_field_T": 2.8, "magnetic_hardness_parameter": 1.3, "bound_on_the_energy_product_kJ_per_m3": 137, "spin_magnetisation_T": 0.83, "orbital_moments_μB": {"spins along a": {"Co1": 0.111, "Co2": 0.084, "Pd1": 0.026, "Pd2": 0.041, "Pd3": 0.031}, "spins along b": {"Co1": 0.078, "Co2": 0.083, "Pd1": 0.021, "Pd2": 0.041, "Pd3": 0.024}}}, "structure": {"cell": {"a": 7.645, "b": 7.791, "c": 3.689}, "sites": [["Co", "2a", 0, 0, 0], ["Co", "4j", 0, 0.2474, 0.5], ["Pd", "2b", 0.5, 0, 0], ["Pd", "4e", 0.25, 0.25, 0], ["Pd", "4h", 0.2375, 0, 0.5]], "relaxed_in": "r²SCAN", "starting_structure": "a guess, made by putting other elements into another crystal's structure, and relaxing or resizing it with learned potentials"}, "ground_state": {"method": "r²SCAN", "program": "dft", "energy_above_hull_meV_per_atom": 46, "magnetic_order": "ferromagnetic"}, "notes_on_the_results": {"notes": ["Spin–orbit coupling is added to the collinear state by second variation. In r²SCAN the spin moments within atomic spheres are Co1 2.23, Co2 2.21, Pd1 0.25, Pd2 0.37, Pd3 0.29 μB. The magnetic atoms are taken to be those of Co1 and Co2.", "The easiest direction is a. Spins along b cost 0.211 meV per magnetic atom more, and along c, the hardest, 0.347. The barrier between the first two is K = 0.92 MJ/m³, to within about 0.06 from the k-points and how they are summed.", "In meV per magnetic atom, the energy along b less that along a is made of +0.212 from spin–orbit coupling in second variation with smearing, +0.013 from removing the smearing and −0.014 from the dipolar fields between the atoms (without a sample's shape). Half the change in each element's spin–orbit energy is Co +0.114, Pd +0.096. That splits what two elements cause together equally between them, and would add up to the first part if second order were exact.", "Orbital moments are means over a site's atoms, projected on orthogonalised (Löwdin) atomic orbitals, in second variation, and positive where parallel to the atom's spin.", "The dipolar part is summed over the spin density of the run without spin–orbit coupling. It leaves out each atom's field on itself, taking an atom to be all the points that lie nearest to it.", "In its projected form, r²SCAN sees the spin density only along the direction that is being tested, so a tilt of the spins away from that direction has no exchange field.", "The finest k-mesh has 3,456 points. The directions' energies are summed on it by tetrahedra, which have no smearing but converge more slowly with the k-mesh. The density, the spin and orbital moments and the elements' shares have a Gaussian smearing of 0.1 eV. The PAW data and the cutoff, of 561 eV, are the defaults of the DFT code.", "The remaining notes are on the crystal's structure and ground state.", "Another structure of this formula, one from Alexandria in space group P4/mmm, lies 23 meV per atom below the crystal."]}, "run_times": {"this_property": ["r²SCAN single point (8 atoms, 432 k-points, spin-polarised): 30 s on 4 vCPUs (Intel Xeon).", "NumPy and SciPy, dipolar sum over the spin density: 3 s on 4 vCPUs (Intel Xeon).", "r²SCAN single point with force-theorem magnetic anisotropy, continued from the converged state (8 atoms, 432 k-points, 3,456-point k-mesh for the non-self-consistent bands, spin-polarised): 3.7 min on 4 vCPUs (Intel Xeon).", "Together these used 17 vCPU-minutes."]}}